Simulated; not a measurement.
{"formula": "C13H21Cl2Ir", "space_group": "P-1", "property": "Bader charges", "method": {"name": "r²SCAN+rVV10, with Bader's analysis of the density", "program": "our DFT code", "known_error": "In our tests on over 100 crystals, our DFT code's and VASP's mean charges of an element differed by 0.01 e in the median, and by about 0.3 e at most, in perchlorates, where our DFT code's match a calculation with all the electrons."}, "notes": ["Sites are numbered by element in the order of the structure's list, and are given only where an element's atoms differ by 0.05 e or more.", "A Bader charge is not an oxidation state: in a salt it's usually smaller, and in an alloy it also counts how the atoms share the space.", "Our own script averages the atoms' charges, and gives any maximum of the density on a bond between two like atoms of a non-metal or metalloid to those atoms.", "The values leave out spin–orbit coupling.", "The remaining notes are on the crystal's structure and ground state.", "In a crystal of molecules, the gap in r²SCAN+rVV10 was typically 35 to 45% narrower than by G₀W₀ in our tests.", "With spin–orbit coupling a gap in r²SCAN+rVV10 is usually too narrow, so it needn't be nearer the real one than the gap without."], "structure": {"cell": {"a": 8.286, "b": 8.986, "c": 9.551, "alpha": 103.03, "beta": 98.6, "gamma": 100.56}, "sites": [["Ir", "2i", 0.1859, 0.1013, 0.1521], ["C", "2i", 0.0302, 0.2225, 0.4886], ["C", "2i", 0.0518, 0.4225, 0.2521], ["C", "2i", 0.1956, 0.3438, 0.2495], ["C", "2i", 0.2209, 0.2702, 0.5044], ["C", "2i", 0.2495, 0.3969, 1.0029], ["C", "2i", 0.2706, 0.2692, 0.3572], ["C", "2i", 0.2854, 0.3331, 0.1324], ["C", "2i", 0.2898, 0.437, 0.6041], ["C", "2i", 0.294, 0.1566, 0.5791], ["C", "2i", 0.4142, 0.22, 0.3039], ["C", "2i", 0.4186, 0.2537, 0.1638], ["C", "2i", 0.4604, 0.8548, 0.6268], ["C", "2i", 0.4587, 0.7797, 0.9308], ["H", "2i", 0.0176, 0.8958, 0.5829], ["H", "2i", 0, 0.2224, 0.5962], ["H", "2i", 0.0361, 0.6996, 0.5567], ["H", "2i", 0.0473, 0.4877, 0.1687], ["H", "2i", 0.0676, 0.6618, 0.7697], ["H", "2i", 0.0652, 0.5057, 0.3579], ["H", "2i", 0.1226, 0.3436, 0.9398], ["H", "2i", 0.2399, 0.152, 0.676], ["H", "2i", 0.2395, 0.5246, 0.5595], ["H", "2i", 0.2617, 0.5237, 0.0398], ["H", "2i", 0.2564, 0.4428, 0.7113], ["H", "2i", 0.2615, 0.0385, 0.5061], ["H", "2i", 0.3373, 0.3747, 0.9305], ["H", "2i", 0.3495, 0.6816, 0.9021], ["H", "2i", 0.3862, 0.7753, 0.5239], ["H", "2i", 0.3745, 0.8842, 0.6992], ["H", "2i", 0.4263, 0.4685, 0.6199], ["H", "2i", 0.4296, 0.1932, 0.6153], ["H", "2i", 0.4127, 0.8829, 0.9192], ["H", "2i", 0.4795, 0.0381, 0.3966], ["H", "2i", 0.4872, 0.2018, 0.9536], ["Cl", "2i", 0.1196, 0.9815, 0.8858], ["Cl", "2i", 0.1958, 0.8465, 0.186]], "relaxed_in": "r²SCAN+rVV10", "starting_structure": "a measured one from the Crystallography Open Database"}, "values": {"mean_charges_e": {"Ir": 0.82, "C": -0.03, "H": 0.03, "Cl": -0.55}, "charges_of_unlike_sites_e": {"C1": -0.03, "C2": -0.01, "C3": -0.08, "C4": 0.12, "C5": -0.02, "C6": -0.1, "C7": -0.08, "C8": -0.02, "C9": -0.03, "C10": -0.07, "C11": -0.09, "C12": 0.0, "C13": 0.0, "H1": 0.03, "H2": 0.03, "H3": -0.01, "H4": 0.05, "H5": 0.06, "H6": 0.03, "H7": 0.08, "H8": 0.02, "H9": 0.0, "H10": 0.05, "H11": 0.01, "H12": 0.03, "H13": 0.03, "H14": 0.03, "H15": 0.03, "H16": 0.04, "H17": 0.01, "H18": 0.0, "H19": 0.06, "H20": 0.07, "H21": 0.04, "Cl1": -0.5, "Cl2": -0.6}, "mean_basin_volumes_Å3": {"Ir": 16.8, "C": 8.8, "H": 6.5, "Cl": 29.7}}, "ground_state": {"method": "r²SCAN+rVV10", "program": "our DFT code", "energy_above_hull_meV_per_atom": 65, "magnetic_order": "none"}, "run_times": {"this_property": ["Our DFT code, r²SCAN+rVV10 single point with Bader charges (74 atoms, 60 k-points): 42 s on 16 vCPUs (Intel Xeon)."]}}